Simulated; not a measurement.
{"material": "amorphous Ta₆₉Zr₂₅Hf₆ oxide", "family": "optical oxide films and glasses", "design": {"base": "Ta", "second": "Hf", "second_percent": 6, "third": "Zr", "third_percent": 25, "fourth": null, "fourth_percent": 0}, "nominal_atomic_percent": {"Hf": 1.79, "O": 70.1, "Ta": 20.63, "Zr": 7.47}, "method": "One cell of this glass, which learned potentials quenched from the melt and DFT then relaxed. One cell's values scatter about the glass's. Springs kept the hot anions from pairing. So fast a quench leaves more disorder than a real glass has, and the composition may really crystallise or unmix. VASP then calculated the cells in r²SCAN+rVV10 at one k-point, without spin. A cell counts as relaxed if no force is over 0.15 eV/Å. A learned potential proposes how the ions follow a strain or a field, and directions in which it slides are pinned. That can leave one cell's modulus a fifth too high. The moduli are Voigt's averages, an upper bound. Neighbours are counted within 1.32 times the cation's usual distance to its three nearest anions, and their means are over the cations. The mean bond length averages each kind of bond's median. The formation energy is from the elements' crystals and molecules, whose runs had their own cutoff and k-meshes, with no correction. The electrons' responses are plain r²SCAN's. The spectrum is of independent electrons on a finer mesh, with the empty bands raised by HSE06's shift. Tauc's line is fitted where α is 30,000 to 200,000 per cm, and no gap is given where it ends well below the cells' lowest transitions. The index is at 633 nm, from ε∞ in a finite field, with that spectrum's dispersion.", "check_against_measurements": {"summary": "Against measurements on dense films and bulk glasses of oxides and oxynitrides, this method's mean error, and its root-mean-square error in a change, were: density 1% low and 5% (45 cases); Young's modulus 18% low and 21% (29 cases); index 1% high and 3% (34 cases); dielectric constant κ 3% low and 37% (76 cases); Tauc gap 13% low and 23% (31 cases, and 1 with no value). Over amorphous materials of all sorts, they were 1% high and 2% for 50 bond lengths, and 1% high and 13% for 53 coordination numbers. No formation energy or thermal conductivity was compared.", "properties": {"density": {"bar": "met", "least_change_taken_as_resolved": "12%"}, "Young's modulus": {"bar": "missed, with an error in a change of 21% (23% among films), against a bar of 11% and 64% for predicting no change", "least_change_taken_as_resolved": "26%"}, "refractive index": {"bar": "missed, with an error in a change of 4.1% among films, against a bar of 3.5% and 19% for predicting no change", "least_change_taken_as_resolved": "7%"}, "dielectric constant κ": {"bar": "missed, with an error in a change of 37% (45% among films), against a bar of 15% and 90% for predicting no change", "least_change_taken_as_resolved": "57%"}, "Tauc gap": {"bar": "missed, with an error in a change of 23%, against a bar of 9% and 39% for predicting no change", "least_change_taken_as_resolved": "26%"}, "mean bond length": {"bar": "missed, with an error in a change of 2.7% among films, against a bar of 2% and 22% for predicting no change", "least_change_taken_as_resolved": "4%"}, "mean coordination number": {"bar": "missed, with an error in a change of 13% (15% among films), against a bar of 10% and 69% for predicting no change", "least_change_taken_as_resolved": "17%"}}}, "atoms_in_the_cell": {"Hf": 2, "O": 68, "Ta": 20, "Zr": 7}, "density_g_per_cm3": 7.549, "youngs_modulus_gpa": 134.253, "mean_coordination": 6.103, "mean_bond_length_angstrom": 2.017, "formation_energy_ev_per_atom": -3.201, "static_dielectric_constant": 21.042, "refractive_index": 2.166, "tauc_gap_ev": 4.621, "bulk_modulus_gpa": 102.824, "shear_modulus_gpa": 52.345, "electronic_dielectric_constant": 4.503, "hse06_gap_between_levels_at_gamma_ev": 4.648, "failures": [], "structure_from_the_learned_potential": {"cubic_cell_side_angstrom": 10.837, "positions_angstrom": {"Hf": [[9.612, 1.633, 0.557], [4.623, 0.336, 9.123]], "O": [[9.322, 7.867, 5.541], [0.054, 7.09, 9.423], [0.309, 8.086, 3.61], [2.701, 3.356, 7.505], [4.024, 0.795, 0.292], [2.936, 2.468, 2.135], [2.874, 0.456, 5.642], [6.374, 7.335, 1.765], [4.601, 9.558, 4.5], [8.949, 7.675, 2.201], [4.626, 2.344, 5.804], [10.494, 3.226, 10.078], [4.604, 10.091, 7.374], [2.145, 10.212, 1.31], [1.125, 10.796, 4.042], [0.506, 1.248, 1.845], [6.478, 4.843, 2.688], [9.771, 9.512, 9.111], [5.144, 1.445, 3.018], [9.368, 10.204, 3.53], [5.762, 7.086, 9.8], [1.967, 8.912, 8.907], [9.364, 2.957, 2.013], [5.201, 4.827, 6.362], [1.438, 4.88, 9.004], [9.384, 6.179, 0.352], [3.732, 4.881, 1.375], [7.824, 8.385, 10.694], [7.826, 9.853, 6.935], [0.76, 1.046, 10.225], [2.474, 2.951, 10.442], [9.913, 4.555, 5.276], [4.636, 4.588, 9.687], [6.931, 8.657, 4.214], [10.161, 2.037, 4.533], [7.432, 3.391, 4.488], [0.561, 8.15, 0.983], [1.081, 5.674, 3.609], [3.65, 6.273, 7.963], [2.353, 8.225, 6.349], [9.855, 10.166, 0.748], [2.681, 6.74, 10.249], [7.688, 5.799, 5.649], [6.847, 4.659, 8.412], [0.935, 5.225, 0.698], [4.321, 9.223, 9.963], [8.078, 2.377, 10.115], [4.163, 8.061, 1.316], [5.403, 6.663, 4.194], [9.712, 4.862, 8.148], [7.814, 0.928, 1.487], [4.512, 4.059, 4.032], [0.183, 9.725, 6.727], [9.112, 5.322, 2.892], [0.74, 1.41, 7.01], [2.732, 0.781, 8.612], [5.583, 2.045, 8.93], [2.095, 2.961, 4.805], [6.313, 0.369, 5.442], [0.448, 6.565, 6.518], [3.084, 7.72, 3.597], [5.77, 9.781, 1.984], [7.149, 4.905, 0.191], [6.295, 10.53, 10.427], [2.743, 5.63, 5.536], [5.73, 2.738, 0.864], [6.025, 7.451, 7.094], [8.804, 7.27, 7.861]], "Ta": [[4.529, 3.433, 2.276], [2.965, 4.873, 10.465], [5.487, 6.064, 8.205], [9.467, 5.879, 6.595], [7.65, 5.909, 1.612], [9.161, 3.495, 3.842], [1.028, 1.469, 5.123], [8.763, 8.55, 3.878], [4.949, 8.19, 3.17], [9.386, 8.978, 7.309], [10.533, 5.153, 9.951], [6.259, 5.037, 4.762], [4.695, 0.798, 4.807], [1.776, 7.071, 4.764], [2.137, 1.295, 0.771], [3.422, 3.885, 5.926], [9.693, 8.471, 10.647], [6.043, 0.709, 1.259], [6.571, 3.396, 9.811], [5.878, 8.571, 0.148]], "Zr": [[2.131, 10.16, 7.182], [0.009, 6.399, 2.166], [1.291, 2.437, 8.755], [1.803, 7.018, 8.109], [2.607, 8.629, 0.048], [6.027, 9.255, 6.191], [0.348, 9.958, 2.414]]}}, "structure_relaxed_by_dft": {"cubic_cell_side_angstrom": 10.785, "positions_angstrom": {"Hf": [[9.613, 1.595, 0.564], [4.602, 0.323, 9.076]], "O": [[9.2, 7.82, 5.548], [0.048, 7.068, 9.362], [0.26, 8.049, 3.661], [2.725, 3.319, 7.526], [4.027, 0.813, 0.285], [2.951, 2.523, 2.104], [2.88, 0.538, 5.64], [6.328, 7.283, 1.745], [4.554, 9.569, 4.46], [8.899, 7.655, 2.188], [4.653, 2.418, 5.744], [10.415, 3.196, 10.017], [4.55, 10.045, 7.326], [2.162, 10.19, 1.319], [1.161, 10.691, 4.067], [0.544, 1.258, 1.89], [6.38, 4.787, 2.617], [9.735, 9.487, 9.086], [5.152, 1.505, 2.98], [9.328, 10.183, 3.52], [5.785, 6.995, 9.777], [1.95, 8.856, 8.862], [9.349, 2.96, 1.999], [5.14, 4.841, 6.361], [1.371, 4.867, 8.923], [9.304, 6.26, 0.313], [3.788, 4.857, 1.136], [7.779, 8.401, 10.651], [7.744, 9.806, 6.978], [0.757, 1.054, 10.211], [2.486, 2.985, 10.34], [9.851, 4.557, 5.213], [4.843, 4.417, 9.579], [6.876, 8.642, 4.186], [10.056, 1.983, 4.541], [7.347, 3.364, 4.44], [0.564, 8.105, 1.023], [1.118, 5.646, 3.607], [3.592, 5.983, 8.249], [2.393, 8.17, 6.362], [9.834, 10.133, 0.766], [2.58, 6.689, 10.322], [7.597, 5.755, 5.636], [6.958, 4.629, 8.314], [0.806, 5.157, 0.715], [4.302, 9.151, 9.888], [8.099, 2.217, 10.031], [4.126, 8.044, 1.322], [5.388, 6.649, 4.167], [9.671, 4.803, 8.085], [7.819, 0.92, 1.524], [4.388, 4.133, 3.977], [0.177, 9.645, 6.688], [9.019, 5.304, 2.865], [0.716, 1.389, 6.975], [2.699, 0.764, 8.596], [5.647, 1.968, 8.785], [2.024, 2.987, 4.79], [6.287, 0.395, 5.427], [0.389, 6.592, 6.494], [3.061, 7.693, 3.618], [5.752, 9.738, 1.975], [7.278, 4.767, 0.159], [6.269, 10.49, 10.371], [2.66, 5.644, 5.688], [5.755, 2.721, 0.793], [5.853, 7.418, 7.073], [8.693, 7.22, 7.868]], "Ta": [[4.558, 3.527, 2.189], [3.088, 4.858, 10.098], [5.54, 5.952, 8.18], [9.369, 5.846, 6.571], [7.608, 5.868, 1.566], [9.094, 3.451, 3.824], [1.006, 1.453, 5.096], [8.726, 8.526, 3.864], [4.924, 8.184, 3.147], [9.316, 8.924, 7.308], [10.445, 5.124, 9.922], [6.17, 4.994, 4.721], [4.684, 0.853, 4.764], [1.728, 7.065, 4.764], [2.173, 1.342, 0.78], [3.36, 3.882, 5.908], [9.65, 8.417, 10.615], [6.048, 0.732, 1.255], [6.634, 3.296, 9.693], [5.845, 8.537, 0.144]], "Zr": [[2.132, 10.11, 7.147], [0.001, 6.34, 2.167], [1.239, 2.417, 8.709], [1.777, 6.97, 8.062], [2.568, 8.586, 0.057], [5.978, 9.218, 6.153], [0.376, 9.929, 2.414]]}}, "run_times": ["melt and quench on the learned potential PET-MAD-S 1.6 (with VASP's single points, to correct its pressure), 6 runs (97 atoms): 4,691 to 10,591 s each on 4 vCPUs (AMD EPYC, Intel Xeon).", "r²SCAN+rVV10 relaxation in VASP, 6 runs (97 atoms): 458 to 2,404 s each on 16 vCPUs (AMD EPYC, Intel Xeon).", "r²SCAN response to a field in VASP, 4 runs (97 atoms): 1,718 to 2,591 s each on 16 vCPUs (AMD EPYC, Intel Xeon).", "r²SCAN+rVV10 force constants in VASP, 4 runs (97 atoms): 584 to 822 s each on 16 vCPUs (AMD EPYC, Intel Xeon).", "r²SCAN+rVV10 elastic constants in VASP, 6 runs (97 atoms): 789 to 1,713 s each on 16 vCPUs (AMD EPYC, Intel Xeon).", "HSE06 levels in VASP, 4 runs (97 atoms): 255 to 357 s each on 16 vCPUs (AMD EPYC, Intel Xeon).", "r²SCAN optical spectrum in VASP, 4 runs (97 atoms): 573 to 1,403 s each on 16 vCPUs (AMD EPYC, Intel Xeon)."]}